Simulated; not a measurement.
{"formula": "Zr2PdAu", "space_group": "P4/mmm", "property": "orbital make-up of the electronic states", "method": {"name": "r²SCAN, with Löwdin's projections of the states", "program": "our DFT code", "known_error": "In our tests on 61 crystals, our DFT code and VASP agreed within 0.05 eV on a centre and 1 point on a share nine times in ten, but another choice of orbitals often changes a share by 10 to 60% of itself, and typically moves a centre by 0.1 eV, or by 0.3 for an early metal's d and 0.7 for a metal's p."}, "notes": ["Our DFT code projects the states on free atoms' orbitals, made orthogonal by Löwdin's method, and our own script averages over energy, so counts and shares are approximate.", "A shell's centre is the mean energy of the middle 80% of its filled states, over all its element's atoms, and its marks are the means around their 10% and 90% points. Its count includes its share of the bonds, so a formally empty shell has one too.", "Energies are from the Fermi level, and states are counted down to −12 eV, or −17 for Zr 4d. A shell may have gaps between its marks, so its centre is a mean and needn't be a level. Weight in a distant band can pull a mark far out, and the centre too.", "Densities of states are of both spins, and are converged to about 5%, except beside narrow peaks and in dips. Those at the Fermi level are averaged over about 0.1 eV, so beside a steep edge they take in its tail.", "The rest of the states lies in shells that aren't named, such as most elements' outer s, or in no orbital, as between the atoms. Most metals' empty p shells aren't projected on, so their neighbours' counts and shares take in part of that weight.", "These states are calculated without spin–orbit coupling, which would split Au 5d."], "caution": "The crystal's structure or ground state is in some doubt; see the notes after the results.", "values": {"filled_shells": {"Zr 4d": {"electrons_per_atom": 3.1, "centre_eV": -2.04, "lower_mark_eV": -5.6, "upper_mark_eV": -0.2}, "Pd 4d": {"electrons_per_atom": 9.2, "centre_eV": -3.41, "lower_mark_eV": -4.8, "upper_mark_eV": -2.1}, "Au 5d": {"electrons_per_atom": 9.5, "centre_eV": -5.38, "lower_mark_eV": -5.9, "upper_mark_eV": -3.8}}, "states_at_the_fermi_level_per_eV_per_atom": 0.94, "mean_states_per_eV_per_atom_in_ranges_from_the_fermi_level": {"−1.5 to 0 eV": 0.81, "−0.3 to 0 eV": 0.94, "0 to 0.3 eV": 1.0, "0 to 1.5 eV": 0.84}, "shares_at_the_fermi_level_percent": {"Zr 4d": 74, "Pd 4d": 8, "Au 5d": 4, "the rest": 14}, "states_at_the_fermi_level_per_eV_per_atom_of_its_element": {"Zr 4d": 1.4, "Pd 4d": 0.29, "Au 5d": 0.14}}, "structure": {"cell": {"a": 4.337, "c": 4.006}, "sites": [["Zr", "2e", 0, 0.5, 0.5], ["Pd", "1a", 0, 0, 0], ["Au", "1c", 0.5, 0.5, 0]], "relaxed_in": "r²SCAN", "starting_structure": "a calculated one from the Alexandria database"}, "ground_state": {"method": "r²SCAN", "program": "our DFT code", "energy_above_hull_meV_per_atom": 91, "magnetic_order": "none"}, "notes_on_the_results": {"notes": ["Within 1.5 eV of the Fermi level the density of states, per eV and atom and averaged over about 0.1 eV, is highest (1.02) at +0.15 eV. Within 1.5 eV of the Fermi level it is lowest (0.50) at the lower end of that range.", "The remaining notes are on the crystal's structure and ground state.", "Another structure of this formula, one built by analogy with a form of Er₂PtAu, in space group Pmc2_1, lies 71 meV per atom below the crystal."]}, "run_times": {"this_property": ["Our DFT code, r²SCAN single point with density of states (4 atoms, 576 k-points, 3,600-point k-mesh for the density of states): 14 s on 4 vCPUs (AMD EPYC)."]}}